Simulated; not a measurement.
{"formula": "Pb2(CN2)Cl2", "space_group": "C2/m", "property": "band gap", "method": {"name": "HSE06, without phonons or spin–orbit coupling, but for the values that name the coupling", "program": "dft", "known_error": "In our tests on ten halides of Tl or Pb, HSE06 without spin–orbit coupling missed the measured gap by 0.3 eV on average, either way."}, "notes": ["The change that spin–orbit coupling makes to the gap is from HSE06 made self-consistent with it.", "In our tests on five halides of Tl or Pb, HSE06's gap with the coupling was 0.4 to 1.0 eV narrower than the measured one.", "Coordinates of k are in the reciprocal axes of the conventional cell."], "structure": {"cell": {"a": 9.708, "b": 4.154, "c": 7.544, "beta": 97.94}, "sites": [["Pb", "4i", 0.3116, 0, 0.2236], ["C", "2a", 0, 0, 0], ["N", "4i", 0.119, 0, 0.9615], ["Cl", "4i", 0.3721, 0, 0.6614]], "relaxed_in": "r²SCAN", "starting_structure": "a calculated one, made by putting other elements into a structure from the Materials Project or the Crystallography Open Database and relaxing it with the learned potential PET-OMat"}, "values": {"band_gap_eV": 3.24, "gap_type": "direct", "valence_top_at": "zone-boundary point k = (1, 0, −0.5)", "conduction_bottom_at": "zone-boundary point k = (1, 0, −0.5)", "least_direct_gap_eV": 3.24, "band_gap_with_spin_orbit_eV": 2.93, "least_direct_gap_with_spin_orbit_eV": 2.93}, "ground_state": {"method": "r²SCAN", "program": "dft", "energy_above_hull_meV_per_atom": 0, "band_gap_eV": 2.78, "band_gap_with_spin_orbit_eV": 2.46, "magnetic_order": "none"}, "run_times": {"this_property": ["HSE06 single point with band energies, 2 runs (7 atoms): 10 s (30 k-points, bands at 2 k-points) and 15 s (81 k-points, bands at 6 k-points) on 16 vCPUs (Intel Xeon).", "HSE06+SOC single point with band energies (7 atoms, 30 k-points, bands at 2 k-points): 36 s on 16 vCPUs (Intel Xeon).", "Together these used 16 vCPU-minutes."]}}